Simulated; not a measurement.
{"property": "core-level binding energies and their shifts (XPS)", "surface": "hydroxylated α-Al₂O₃(0001), with 15.3 bridging OH per nm²", "species": "What this step leaves on the surface.", "step": "Oxidant's insertion, on hydroxylated α-Al₂O₃(0001), with 15.3 bridging OH per nm²: first AlMe₂(OiPr) monomer binds at O–H and loses Me as CH₄; and in this step O₃ enters the grafted atom's bond to Me", "equation": "O–AlMe(OiPr)* + O₃ → O–Al(OiPr)(OOOMe)*", "notation": "A star marks what is bound to the surface. The atoms before a grafted atom count the surface's hydrogens that its ligands have taken, and it may be bonded to more. Me is methyl and OiPr is isopropoxo.", "molecules": ["AlMe₂(OiPr), isopropoxodimethylaluminium (DMAI)", "O₃, ozone"], "structure_from": "r²SCAN+rVV10 in our DFT code relaxed it, after a search with a learned potential. In that functional the step's energy is -3.71 eV, where a negative one is downhill. That doesn't show that the step occurs, and the product may have lower forms.", "series": ["Core levels after a step on several surfaces: first AlMe₂(OiPr) monomer binds at X–H and loses Me as CH₄; and in this step O₃ enters the grafted atom's bond to Me, changing the surface", "Core levels after a step on hydroxylated α-Al₂O₃(0001), with 15.3 bridging OH per nm²: first a precursor of Al binds at O–H and loses Me as CH₄; and in this step O₃ enters the grafted atom's bond to Me, changing the rest of the precursor"], "slab": "The slab was cut from the bulk crystal, with 4 Al–O₃–Al layers, of which the lowest is held. Each outer Al was replaced by three H. Its back is bare and relaxed. Here its cell has 50 Al, 88 O, 30 H and 4 C in all, on 1.37 nm², which makes 0.73 of the added species per nm².", "definition": "A binding energy is the energy that takes one electron out of that atom's core shell, with the other electrons relaxed and the nuclei held, as in the main line of an X-ray photoelectron spectrum (XPS). It counts from the clean face's vacuum level, with the substrate's own lines held where they are on the clean face, as spectra are aligned in practice. A measured spectrum counts from the sample's Fermi level, and so lies several eV lower, so it's the distances between the lines here, the substrate's included, that compare with one. A shift is this line less the other, so that a positive one is a higher binding energy. Its initial-state part is the change in the depth of the shell's Kohn–Sham level without a hole, and its final-state part is the rest, which is negative where the hole is better screened. Satellites, multiplets and vibrations are left out.", "method": "Plane-wave PAW DFT in VASP 6.6.1, in r²SCAN, HSE06 and PBEsol, all on that one structure, with a cutoff of 450 eV, real-space projectors, Gaussian smearing of 0.05 eV, the Γ point, and the Coulomb kernel cut off across the vacuum. The PAW files are Al_GW, O, H and C. Each energy is the difference of two self-consistent total energies, with and without the hole (ΔSCF). The hole is spherical and has no spin, and the rest of the core is frozen. The runs have no spin. The electron leaves the slab. Our own classical correction turns the thin slab, with a hole in every cell, into a thick solid with one hole. It treats the hole as a charge in a layered dielectric (after Komsa and Pasquarello, Phys. Rev. Lett. 110, 095505, 2013), whose permittivity is the slab's own answer to a field in r²SCAN. With a hole the bands' fillings are held, with few or no empty bands, so VASP's warnings of too few bands and of their order are expected. The energy is minimised until a step gains under 3 meV, or for at most 16 steps (twice, if those still gain over 30), in PBEsol from the ground state's orbitals, and then in each other functional from the last one's. That aims at the state which grows out of the ground state, though where the hole pulls an empty level down, electrons can drift into it. Charges are Bader's, from critic2, and count the hole's own. They're only a rough guide to a shift, since a hole makes its atom's basin swell, and the border between two atoms of one element moves easily. So a species' gain of Bader electrons overstates what the hole draws from the slab, most of all where its atom is bonded to the surface. A bond here is a distance within about 0.4 Å of the sum of two covalent radii. For H that is 0.3 Å, so a line's fragment may be named without an H that bridges to the surface.", "scale": "The calculation gives only differences, so each functional is made to match one measured line of each element, which no shift depends on: Al 2p3/2 at 72.7 eV from the Fermi level in aluminium (as given by Preobrajenski et al., 2021), with HSE06 made to match r²SCAN on AlCl3 gas instead; O 1s at 539.9 eV in H2O gas (as given by Ozaki et al., 2016); C 1s at 290.84 eV in CH4 gas (as given by Wang and Chong, 2025). ", "known_errors": "Our lab check was on OH, water and small molecules on oxides, half of them on TiO₂. r²SCAN missed 14 measured shifts between two lines of one element in one sample by 0.30 eV on average, or 11% of their mean size (HSE06 by 0.31 eV and PBEsol by 0.29 eV), and by 1.1 at most, and had the right sign in 14 of the 14 of 0.2 eV or more. It missed 4 distances between lines of unlike elements by 0.34 eV on average, or 0.16% (HSE06 by 0.26 eV and PBEsol by 0.53 eV), and by 0.5 at most. That met our own marks. It had no case like this one, with such a species on this sort of substrate, so these values' errors may be larger. The scale of Al is set in a metallic crystal, and carries over to other materials less well. On such scales r²SCAN's binding energies of gases were off from measurements by -0.1 to +0.1 eV for Sn, -1.2 to -0.3 eV for Ti, -1.1 to -0.3 eV for Cr, +0.3 to +0.4 eV for Fe and +0.2 to +0.9 eV for Co (at most 0.3%), and no other element was tested. A distance between such a line and another element's has that error too, and shifts between like compounds should be surer. On the molecules by which we chose the PAW files, r²SCAN's shifts differed on average from those of all-electron PySCF, whose whole core relaxes, by 0.15 eV for Al (6%; 6 molecules; 0.09 eV in the final-state part alone), 0.03 eV for O (2%; 8 molecules; 0.05 eV in the final-state part alone) and 0.05 eV for C (1%; 10 molecules; 0.03 eV in the final-state part alone). In tests on a few insulators and semiconductors, a line moved by 0.03 eV on average and 0.16 at most with the holes twice as far apart, at the same coverage (21 holes, in PBEsol); by 0.03 eV on average and 0.10 at most with a thicker slab (9 holes, in PBEsol); by 0.01 eV on average and 0.08 at most with a finer k-mesh (15 holes, in PBEsol); by 0.03 eV on average and 0.13 at most with a cutoff of 600 eV and exact projectors (9 holes, in r²SCAN). Between our thin slabs of one compound, the distance of the substrate's own lines from each other varies by up to about 0.4 eV (0.7 in SrTiO₃). No shift of a surface species from a free molecule was checked against measurements, and such a one also has the error of the face's vacuum level. The lines are for this coverage, and include the field of the species in the other cells. In three PBEsol tests outside metals, a quarter of the coverage moved a line by 0.14 to 0.37 eV, or 14 to 27% of the species' change to the vacuum level. A line also depends on its structure: bonds 0.02 Å shorter moved one molecule's Hf 4f by 0.22 eV.", "substrate": {"about": "Its own lines are of a hole on one atom near the clean slab's middle, which is only 4 Å under its outermost atoms, moved by their initial-state shifts to the mean of that element's atoms there.", "binding_energy_eV": {"Al 2p3/2": {"r²SCAN": 77.52, "HSE06": 77.42, "PBEsol": 77.28}, "O 1s": {"r²SCAN": 534.24, "HSE06": 534.16, "PBEsol": 534.34}}, "standard_deviation_of_those_atoms'_levels_in_r²SCAN_eV": {"Al": 0.13, "O": 0.04}, "electronic_permittivity_in_the_slab's_middle_in_r²SCAN": 3.1, "change_of_the_vacuum_level_from_the_clean_face's_in_r²SCAN_eV": 0.46}, "lines": [{"line": "Al 2p3/2", "atom": "Al1", "which_is": "Al in C4H10AlO4, bonded to 2 O, and to 3 O of the surface", "atoms_like_it_with_itself": 1, "bond_lengths_ang": {"O": [1.78, 1.81], "surface O": [1.77, 1.87, 2.06]}, "height_over_the_clean_face's_outermost_heavy_atom_ang": 1.2, "binding_energy_eV": {"r²SCAN": 77.85, "HSE06": 77.8, "PBEsol": 77.64}, "shifts": [{"from": "the substrate's own line", "eV": {"r²SCAN": 0.33, "HSE06": 0.39, "PBEsol": 0.36}, "initial-state_part_in_r²SCAN_eV": 0.06, "final-state_part_in_r²SCAN_eV": 0.27}, {"from": "free AlMe2(OiPr)'s Al bonded to O and 2 C", "eV": {"r²SCAN": -1.58, "HSE06": -1.63, "PBEsol": -1.73}, "initial-state_part_in_r²SCAN_eV": -0.65, "final-state_part_in_r²SCAN_eV": -0.93}], "in_r²SCAN": {"bader_charge_without_and_with_the_hole_e": [2.49, 2.93], "species'_gain_of_bader_electrons_with_the_hole": 0.3, "correction_for_the_hole's_images_already_included_eV": 2.42}}, {"line": "O 1s", "atom": "O2", "which_is": "O in C4H10AlO4, bonded to C and Al", "atoms_like_it_with_itself": 1, "bond_lengths_ang": {"C": [1.41], "Al": [1.78]}, "hydrogen_bonds": ["accepted from O, 1.84 Å from the H"], "height_over_the_clean_face's_outermost_heavy_atom_ang": 2.2, "binding_energy_eV": {"r²SCAN": 534.73, "HSE06": 534.65, "PBEsol": 534.89}, "shifts": [{"from": "the substrate's own line", "eV": {"r²SCAN": 0.49, "HSE06": 0.49, "PBEsol": 0.55}, "initial-state_part_in_r²SCAN_eV": 0.12, "final-state_part_in_r²SCAN_eV": 0.37}, {"from": "free AlMe2(OiPr)'s O bonded to C and Al", "eV": {"r²SCAN": -2.07, "HSE06": -2.1, "PBEsol": -2.03}, "initial-state_part_in_r²SCAN_eV": -1.2, "final-state_part_in_r²SCAN_eV": -0.87}], "in_r²SCAN": {"bader_charge_without_and_with_the_hole_e": [-1.36, -0.77], "species'_gain_of_bader_electrons_with_the_hole": 0.12, "correction_for_the_hole's_images_already_included_eV": 2.56}}, {"line": "C 1s", "atom": "C3", "which_is": "C in C4H10AlO4, bonded to H, O and 2 C", "atoms_like_it_with_itself": 1, "bond_lengths_ang": {"H": [1.1], "O": [1.41], "C": [1.52, 1.53]}, "height_over_the_clean_face's_outermost_heavy_atom_ang": 3.4, "binding_energy_eV": {"r²SCAN": 290.18, "HSE06": 290.2, "PBEsol": 290.23}, "shifts": [{"from": "free AlMe2(OiPr)'s C bonded to H, O and 2 C", "eV": {"r²SCAN": -1.72, "HSE06": -1.74, "PBEsol": -1.71}, "initial-state_part_in_r²SCAN_eV": -0.95, "final-state_part_in_r²SCAN_eV": -0.77}], "in_r²SCAN": {"bader_charge_without_and_with_the_hole_e": [0.59, -0.51], "species'_gain_of_bader_electrons_with_the_hole": 0.09, "correction_for_the_hole's_images_already_included_eV": 2.68}}, {"line": "O 1s", "atom": "O4", "which_is": "O in C4H10AlO4, bonded to 2 O", "atoms_like_it_with_itself": 1, "bond_lengths_ang": {"O": [1.41, 1.47]}, "height_over_the_clean_face's_outermost_heavy_atom_ang": 2.4, "rerun": "So r²SCAN and HSE06 were run again from r²SCAN's own ground state, which stops sooner, with less of that transfer, and those are the values here. Where a transfer is real, the first value may be the better one. PBEsol's correction for the images takes the new dipole too. At first r²SCAN gave 538.57 eV.", "doubt": "Its energy was slow to settle, probably as electrons drifted into a level that the hole pulls down. So every functional's value may include some or all of that transfer, and a measured line may be split, or lie higher. ", "binding_energy_eV": {"r²SCAN": 538.7, "HSE06": 538.84, "PBEsol": 538.73}, "shifts": [{"from": "the substrate's own line", "eV": {"r²SCAN": 4.46, "HSE06": 4.68, "PBEsol": 4.39}, "initial-state_part_in_r²SCAN_eV": 4.29, "final-state_part_in_r²SCAN_eV": 0.17}, {"from": "free O3's O bonded to 2 O", "eV": {"r²SCAN": -8.6, "HSE06": -8.68, "PBEsol": -8.52}, "initial-state_part_in_r²SCAN_eV": -6.21, "final-state_part_in_r²SCAN_eV": -2.39}], "in_r²SCAN": {"bader_charge_without_and_with_the_hole_e": [-0.1, 0.0], "species'_gain_of_bader_electrons_with_the_hole": 0.1, "correction_for_the_hole's_images_already_included_eV": 2.58}}, {"line": "O 1s", "atom": "O5", "which_is": "O in C4H10AlO4, bonded to C and O", "atoms_like_it_with_itself": 1, "bond_lengths_ang": {"C": [1.42], "O": [1.47]}, "hydrogen_bonds": ["accepted from O, 2.00 Å from the H"], "height_over_the_clean_face's_outermost_heavy_atom_ang": 2.5, "doubt": "Its energy was slow to settle, probably as electrons drifted into a level that the hole pulls down. So every functional's value may include some or all of that transfer, and a measured line may be split, or lie higher. ", "binding_energy_eV": {"r²SCAN": 537.63, "HSE06": 537.77, "PBEsol": 537.68}, "shifts": [{"from": "the substrate's own line", "eV": {"r²SCAN": 3.39, "HSE06": 3.61, "PBEsol": 3.34}, "initial-state_part_in_r²SCAN_eV": 3.37, "final-state_part_in_r²SCAN_eV": 0.02}, {"from": "free O3's O bonded to O", "eV": {"r²SCAN": -4.12, "HSE06": -3.98, "PBEsol": -4.09}, "initial-state_part_in_r²SCAN_eV": -2.12, "final-state_part_in_r²SCAN_eV": -2.0}], "in_r²SCAN": {"bader_charge_without_and_with_the_hole_e": [-0.64, -0.39], "species'_gain_of_bader_electrons_with_the_hole": 0.11, "correction_for_the_hole's_images_already_included_eV": 2.59}}, {"line": "O 1s", "atom": "O6", "which_is": "O in C4H10AlO4, bonded to O and Al", "atoms_like_it_with_itself": 1, "bond_lengths_ang": {"O": [1.41], "Al": [1.81]}, "height_over_the_clean_face's_outermost_heavy_atom_ang": 2.6, "binding_energy_eV": {"r²SCAN": 536.29, "HSE06": 536.34, "PBEsol": 536.34}, "shifts": [{"from": "the substrate's own line", "eV": {"r²SCAN": 2.05, "HSE06": 2.19, "PBEsol": 2.0}, "initial-state_part_in_r²SCAN_eV": 1.83, "final-state_part_in_r²SCAN_eV": 0.22}, {"from": "free O3's O bonded to O", "eV": {"r²SCAN": -5.46, "HSE06": -5.41, "PBEsol": -5.44}, "initial-state_part_in_r²SCAN_eV": -3.66, "final-state_part_in_r²SCAN_eV": -1.8}], "in_r²SCAN": {"bader_charge_without_and_with_the_hole_e": [-0.73, -0.38], "species'_gain_of_bader_electrons_with_the_hole": 0.11, "correction_for_the_hole's_images_already_included_eV": 2.56}}, {"line": "C 1s", "atom": "C7", "which_is": "C in C4H10AlO4, bonded to 3 H and O", "atoms_like_it_with_itself": 1, "bond_lengths_ang": {"H": [1.09, 1.09, 1.09], "O": [1.42]}, "height_over_the_clean_face's_outermost_heavy_atom_ang": 3.9, "binding_energy_eV": {"r²SCAN": 290.96, "HSE06": 291.01, "PBEsol": 290.89}, "shifts": [{"from": "free AlMe2(OiPr)'s C bonded to 3 H and Al", "eV": {"r²SCAN": 1.38, "HSE06": 1.39, "PBEsol": 1.22}, "initial-state_part_in_r²SCAN_eV": 1.71, "final-state_part_in_r²SCAN_eV": -0.33}], "in_r²SCAN": {"bader_charge_without_and_with_the_hole_e": [0.51, -0.59], "species'_gain_of_bader_electrons_with_the_hole": 0.07, "correction_for_the_hole's_images_already_included_eV": 2.72}}, {"line": "C 1s", "atom": "C8", "which_is": "C in C4H10AlO4, bonded to 3 H and C", "atoms_like_it_with_itself": 2, "bond_lengths_ang": {"H": [1.09, 1.09, 1.1], "C": [1.52]}, "height_over_the_clean_face's_outermost_heavy_atom_ang": 4.1, "binding_energy_eV": {"r²SCAN": 288.99, "HSE06": 288.99, "PBEsol": 289.01}, "shifts": [{"from": "free AlMe2(OiPr)'s C bonded to 3 H and C", "eV": {"r²SCAN": -1.31, "HSE06": -1.31, "PBEsol": -1.31}, "initial-state_part_in_r²SCAN_eV": -0.61, "final-state_part_in_r²SCAN_eV": -0.7}], "in_r²SCAN": {"bader_charge_without_and_with_the_hole_e": [0.03, -1.1], "species'_gain_of_bader_electrons_with_the_hole": 0.06, "range_of_the_like_atoms'_initial-state_shifts_from_this_one_eV": [0.0, 0.07], "correction_for_the_hole's_images_already_included_eV": 2.75}}, {"line": "O 1s", "atom": "O9", "which_is": "surface O bonded to H and 2 Al, and to Al of the species", "atoms_like_it_with_itself": 2, "bond_lengths_ang": {"H": [0.98], "Al": [1.89, 1.98], "species Al": [2.06]}, "hydrogen_bonds": ["donated to O, 2.15 Å from the H", "donated to O, 2.02 Å from the H"], "height_over_the_clean_face's_outermost_heavy_atom_ang": 0.0, "binding_energy_eV": {"r²SCAN": 536.06, "HSE06": 536.0, "PBEsol": 536.03}, "shifts": [{"from": "the substrate's own line", "eV": {"r²SCAN": 1.82, "HSE06": 1.84, "PBEsol": 1.69}, "initial-state_part_in_r²SCAN_eV": 1.22, "final-state_part_in_r²SCAN_eV": 0.6}], "in_r²SCAN": {"bader_charge_without_and_with_the_hole_e": [-1.54, -0.95], "range_of_the_like_atoms'_initial-state_shifts_from_this_one_eV": [0.0, 0.16], "correction_for_the_hole's_images_already_included_eV": 2.27}}, {"line": "O 1s", "atom": "O10", "which_is": "surface O bonded to 2 Al, and to Al of the species", "atoms_like_it_with_itself": 1, "bond_lengths_ang": {"Al": [1.79, 1.89], "species Al": [1.77]}, "hydrogen_bonds": ["accepted from O, 2.21 Å from the H"], "height_over_the_clean_face's_outermost_heavy_atom_ang": -0.1, "binding_energy_eV": {"r²SCAN": 533.88, "HSE06": 533.82, "PBEsol": 534.01}, "shifts": [{"from": "the substrate's own line", "eV": {"r²SCAN": -0.36, "HSE06": -0.34, "PBEsol": -0.33}, "initial-state_part_in_r²SCAN_eV": -0.72, "final-state_part_in_r²SCAN_eV": 0.36}], "in_r²SCAN": {"bader_charge_without_and_with_the_hole_e": [-1.64, -0.92], "correction_for_the_hole's_images_already_included_eV": 2.27}}], "agreement_of_the_functionals": {"shifts_whose_sign_they_agree_on": 15, "shifts_whose_sign_they_disagree_on": 0, "their_mean_span": "0.12 eV, or 5% of the shifts' mean size"}, "clean_face's_top_atoms'_binding_energies_in_r²SCAN_eV": ["O bonded to H and 2 Al, 0.0 Å deep: 535.89", "Al bonded to 6 O, 0.9 Å deep: 77.47", "Al bonded to 6 O, 1.2 Å deep: 77.80", "O bonded to 4 Al, 2.2 Å deep: 534.48"], "structure": {"about": "In Å, with z along the outward normal. The atoms with lines are numbered, and the rest of the species and the slab's nearest atoms follow.", "cell_ang": [[12.576, 0.0, 0.0], [-6.288, 10.891, 0.0], [0.0, 0.0, 22.0]], "atoms": ["Al1 0.00 0.00 0.00", "O2 -1.45 0.32 0.99", "C3 -1.57 0.95 2.24", "O4 2.47 0.19 1.23", "O5 3.18 -1.10 1.29", "O6 1.09 -0.04 1.44", "C7 3.24 -1.48 2.65", "C8 -2.91 0.59 2.85", "O9 1.58 -0.51 -1.23", "O10 -0.80 -0.90 -1.29", "H 3.74 -2.45 2.65", "H 2.23 -1.58 3.06", "H 3.81 -0.75 3.23", "C -1.42 2.46 2.09", "H -3.05 1.05 3.83", "H -3.00 -0.50 2.95", "H -3.72 0.93 2.19", "H -0.77 0.60 2.91", "H -0.48 2.71 1.60", "H -2.25 2.85 1.47", "H -1.46 2.97 3.06", "H 2.35 0.09 -1.17", "Al -2.37 -0.58 -2.10", "H -2.63 0.87 -0.31", "O 0.05 1.51 -1.10", "Al 0.25 -0.09 -2.63", "Al 2.05 -2.10 -2.12", "H 3.63 -2.19 -0.33", "H -1.16 -3.08 -1.17", "H -1.62 3.97 -0.35", "H 4.68 -0.32 -0.34", "H -0.84 1.94 -1.12", "H 2.89 2.15 -0.35", "O -1.30 0.41 -3.43", "H -4.08 2.76 -0.35", "O 0.70 -1.67 -3.41", "H -3.09 -1.93 -0.37", "O 1.44 1.11 -3.37", "O -2.78 0.97 -1.27", "O -2.12 -2.01 -3.38", "O 3.18 -1.15 -3.36", "O 0.94 -3.22 -1.22", "O -3.50 -1.69 -1.20", "O 2.71 2.07 -1.29", "O 3.56 -2.53 -1.23"]}, "run_times": ["the ground state of a slab in VASP, in PBEsol and then r²SCAN and then HSE06, with its answer to a field (172 atoms): 1,328 s on 16 vCPUs (Intel Xeon).", "a core hole of a slab in VASP, in PBEsol and then r²SCAN and then HSE06, 10 runs (172 atoms): 1,063 to 2,100 s each on 16 vCPUs (AMD EPYC, Intel Xeon).", "a core hole of a slab in VASP, in r²SCAN and then HSE06 (172 atoms): 1,455 s on 16 vCPUs (Intel Xeon)."]}